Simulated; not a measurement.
{"formula": "NaCe4S5", "space_group": "I4/m", "property": "orbital make-up of the electronic states", "method": {"name": "r²SCAN, with Löwdin's projections of the states", "program": "our DFT code", "known_error": "In our tests on 61 crystals, our DFT code and VASP agreed within 0.05 eV on a centre and 1 point on a share nine times in ten, but another choice of orbitals often changes a share by 10 to 60% of itself, and typically moves a centre by 0.1 eV, or by 0.3 for an early metal's d and 0.7 for a metal's p."}, "notes": ["Our DFT code projects the states on free atoms' orbitals, made orthogonal by Löwdin's method, and our own script averages over energy, so counts and shares are approximate.", "A shell's centre is the mean energy of the middle 80% of its filled states, over all its element's atoms, and its marks are the means around their 10% and 90% points. Its count includes its share of the bonds, so a formally empty shell has one too.", "Energies are from the Fermi level, and states are counted down to −12 eV, or −17 for Ce 5d and S 3p. A shell may have gaps between its marks, so its centre is a mean and needn't be a level. Weight in a distant band can pull a mark far out, and the centre too.", "Densities of states are of both spins, and are converged to about 5%, except beside narrow peaks and in dips. Those at the Fermi level are averaged over about 0.1 eV, so beside a steep edge they take in its tail.", "The rest of the states lies in shells that aren't named, such as most elements' outer s, or in no orbital, as between the atoms. Most metals' empty p shells aren't projected on, so their neighbours' counts and shares take in part of that weight.", "The d shell of Ce is wide enough to take in part of the neighbours' states, so its weight in the filled states and at the Fermi level can be too high.", "These states are calculated without spin–orbit coupling, which would split Ce 4f.", "The remaining notes are on the crystal's structure and ground state.", "r²SCAN leaves the 4f electron of trivalent Ce at the Fermi level, which can make an insulator a metal. A partly filled 4f shell has several states in r²SCAN, and a calculation can end in one that is up to 0.1 eV per atom above the lowest.", "r²SCAN can give a metal moments that are too large, or that the real one lacks, and can choose the wrong order."], "caution": "The crystal's structure or ground state is in some doubt; see the notes after the results.", "values": {"filled_shells": {"Ce 5d": {"electrons_per_atom": 2.0, "centre_eV": null, "lower_mark_eV": null, "upper_mark_eV": -0.3}, "Ce 4f": {"electrons_per_atom": 1.2, "centre_eV": -0.63, "lower_mark_eV": -2.6, "upper_mark_eV": -0.3}, "S 3p": {"electrons_per_atom": 4.6, "centre_eV": -4.38, "lower_mark_eV": -5.3, "upper_mark_eV": -3.6}}, "states_at_the_fermi_level_per_eV_per_atom": 0.56, "mean_states_per_eV_per_atom_in_ranges_from_the_fermi_level": {"−1.5 to 0 eV": 0.47, "−0.3 to 0 eV": 0.49, "0 to 0.3 eV": 0.8, "0 to 1.5 eV": 2.76}, "shares_at_the_fermi_level_percent": {"Ce 5d": 53, "Ce 4f": 40, "S 3p": 3, "the rest": 4}, "states_at_the_fermi_level_per_eV_per_atom_of_its_element": {"Ce 5d": 0.74, "Ce 4f": 0.55, "S 3p": 0.036}}, "structure": {"cell": {"a": 9.178, "c": 5.791}, "sites": [["Na", "2a", 0, 0, 0], ["Ce", "8h", 0.2013, 0.3984, 0], ["S", "2b", 0, 0, 0.5], ["S", "8h", 0.0989, 0.7004, 0]], "relaxed_in": "r²SCAN", "starting_structure": "a calculated one from the Alexandria database"}, "ground_state": {"method": "r²SCAN", "program": "our DFT code", "energy_above_hull_meV_per_atom": 13, "magnetic_order": "ferrimagnetic", "kind_of_order_is_decided_in_this_method": false}, "notes_on_the_results": {"notes": ["Part of Ce 5d lies far down, among the s bands, which pull its lower mark down to −10.8 eV, and can pull its centre too, which comes out at −3.90 eV, so neither is given as a value.", "Within 1.5 eV of the Fermi level the density of states, per eV and atom and averaged over about 0.1 eV, is highest (6.00) at +1.40 eV. Unaveraged, it is under 0.002, as in a gap or a very light band, from about −3.32 to −1.37 eV.", "The remaining notes are on the crystal's structure and ground state.", "The magnetic order is undecided, since the lowest states are too close to rank with confidence."]}, "run_times": {"this_property": ["Our DFT code, r²SCAN single point with density of states, with its SCF unconverged, 2 runs (20 atoms, 845-point k-mesh for the density of states, spin-polarised): 6.1 min (147 k-points) and 19 min (500 k-points) on 16 vCPUs (Intel Xeon).", "Our DFT code, r²SCAN single point with density of states, 2 runs (20 atoms, 845-point k-mesh for the density of states, spin-polarised): 20 min (147 k-points) and 32 min (500 k-points) on 32 vCPUs (Intel Xeon).", "Together these used 34 vCPU-hours."]}}